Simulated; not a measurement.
{"formula": "MgAg8Ga4", "space_group": "C2/m", "property": "electric field gradients and quadrupole couplings", "method": {"name": "r²SCAN", "program": "dft", "known_error": "In our tests on 74 crystals, 83 quadrupole couplings of various elements lay typically 10% from the measured ones, and within 25% four times in five, though small ones can be far off."}, "notes": ["The gradients are for atoms at rest. Vzz is the tensor's principal value of largest size. A coupling is the size of eQVzz/h, for the isotope's tabulated quadrupole moment Q (Stone, IAEA, INDC(NDS)-0833, 2021). A site's number counts its element's sites in the structure's order."], "caution": "Some of these results are doubtful; see the notes after them.", "structure": {"cell": {"a": 8.965, "b": 4.126, "c": 11.954, "beta": 91.38}, "sites": [["Mg", "2a", 0, 0, 0], ["Ag", "4i", 0.0666, 0, 0.7699], ["Ag", "4i", 0.2402, 0, 0.3124], ["Ag", "4i", 0.3095, 0, 0.0776], ["Ag", "4i", 0.4515, 0, 0.6135], ["Ga", "4i", 0.1478, 0, 0.5399], ["Ga", "4i", 0.3761, 0, 0.8422]], "relaxed_in": "r²SCAN", "starting_structure": "a calculated one from the Alexandria database"}, "values": {"sites": {"Mg": {"Vzz_1e21_V_per_m2": -0.22, "asymmetry": 0.3, "isotope": "25Mg", "quadrupole_coupling_size_MHz": 1.05, "highest_NQR_line_MHz": 0.308}, "Ag1": {"Vzz_1e21_V_per_m2": 2.23, "asymmetry": 0.28}, "Ag2": {"Vzz_1e21_V_per_m2": null}, "Ag3": {"Vzz_1e21_V_per_m2": 2.81, "asymmetry": 0.9}, "Ag4": {"Vzz_1e21_V_per_m2": null}, "Ga1": {"Vzz_1e21_V_per_m2": -1.82, "asymmetry": 0.91, "Vzz_axis": "at 52° to its shortest bond (to Ga)", "isotope": "69Ga", "quadrupole_coupling_size_MHz": 7.51, "highest_NQR_line_MHz": 4.24}, "Ga2": {"Vzz_1e21_V_per_m2": 1.46, "asymmetry": 0.07, "Vzz_axis": "at 48° to its shortest bond (to Ag)", "isotope": "69Ga", "quadrupole_coupling_size_MHz": 6.04, "highest_NQR_line_MHz": 3.02}}}, "ground_state": {"method": "r²SCAN", "program": "dft", "energy_above_hull_meV_per_atom": 38, "magnetic_order": "none"}, "notes_on_the_results": {"notes": ["In 10²¹ V/m², Vzz comes out as −0.61 (asymmetry 0.61) at Ag2 and +0.43 (asymmetry 0.14) at Ag4. That isn't given as a value, since it changes much with the k-points.", "At Ga1, a coarser mesh of k-points changes the gradient by 11%.", "At Ga2, a coarser mesh of k-points changes the gradient by 6%.", "By Löwdin's projections, Ga1's p orbital along the axis of Vzz holds 0.90 electrons, and the two across it 0.78 each on average; Ga2's p orbital along the axis of Vzz holds 0.96 electrons, and the two across it 0.98 each on average. These counts move charge from anions to cations, so they compare only between sites with like neighbours, and to about 0.03 electron. In our tests an imbalance of under 0.2 electron followed the gradient poorly.", "At Mg, Ag1 and Ag3, a coarser mesh of k-points may change the gradient by up to a quarter, or by 0.04 × 10²¹ V/m² where it is small.", "Where the asymmetry is near 1, Vzz's sign and axis say little."]}, "run_times": {"this_property": ["r²SCAN single point with electric field gradients, 2 runs (13 atoms): 19 s (432 k-points) and 26 s (882 k-points) on 16 vCPUs (AMD EPYC).", "r²SCAN single point (13 atoms, 432 k-points): 25 s on 16 vCPUs (AMD EPYC).", "Together these used 19 vCPU-minutes."]}}